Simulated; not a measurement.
{"formula": "Cs3BO3", "space_group": "Pbam", "property": "effective masses", "method": {"name": "r²SCAN without spin–orbit coupling or phonons, as the bare bands' conductivity masses, averaged over each edge's carriers at 300 K", "program": "The DFT code and BoltzTraP2 26.3.1", "known_error": "We have no test on bands as narrow as its holes', whose masses depend strongly on the functional, and whose real carriers often hop as small polarons, while in our tests the electrons' masses of 12 semiconductors were 8% off HSE06's."}, "notes": ["A carrier's mass is the harmonic mean over directions.", "The distance to the next band is the least at one k-point, among the states within 0.1 eV of the edge.", "A density-of-states mass gives the effective density of states at 300 K, and can lie under the conductivity mass where a band isn't parabolic.", "Values are capped at 50 mₑ. A heavier mass is only rough, and the interpolation's noise can make it far too light.", "Coordinates of k are in the reciprocal axes of the conventional cell.", "The remaining notes are on the crystal's structure and ground state.", "A real form can lie above another if it is made at high pressure or temperature. DFT can also misrank two forms, as r²SCAN puts rutile above anatase, and hcp Co above bcc.", "The gap in r²SCAN is typically 20 to 30% too narrow, by our tests."], "values": {"electron_mass_mₑ": 0.49, "electron_masses_by_direction_mₑ": {"along c": 0.46, "along b": 0.49, "along a": 0.53}, "electron_density_of_states_mass_mₑ": 0.48, "effective_density_of_conduction_states_at_300_K_per_cm3": 8.3e+18, "conduction_bottom_at": "Γ", "distance_to_the_next_conduction_band_eV": 0.38, "hole_mass_mₑ": 16, "hole_masses_by_direction_mₑ": {"along c": 8.0, "along b": 21, "along a": "over 50"}, "hole_density_of_states_mass_mₑ": 13, "effective_density_of_valence_states_at_300_K_per_cm3": 1.2e+21, "valence_top_at": "zone-boundary point k = (0.5, 0, 0)", "distance_to_the_next_valence_band_eV": 0.0}, "structure": {"cell": {"a": 11.004, "b": 11.061, "c": 10.469}, "sites": [["Cs", "4e", 0, 0, 0.184], ["Cs", "4f", 0, 0.5, 0.3154], ["Cs", "4g", 0.0193, 0.3308, 0], ["Cs", "4h", 0.1691, 0.0156, 0.5], ["Cs", "8i", 0.2467, 0.744, 0.2495], ["B", "4g", 0.2441, 0.5338, 0], ["B", "4h", 0.0342, 0.7556, 0.5], ["O", "4g", 0.1655, 0.1214, 0], ["O", "4h", 0.1204, 0.6638, 0.5], ["O", "8i", 0.0069, 0.1971, 0.3839], ["O", "8i", 0.1977, 0.4919, 0.1162]], "relaxed_in": "r²SCAN", "starting_structure": "a calculated one from the Materials Project"}, "ground_state": {"method": "r²SCAN", "program": "dft", "energy_above_hull_meV_per_atom": 6, "magnetic_order": "none"}, "notes_on_the_results": {"notes": ["The valence band comes within 0.02 eV of its top at Γ too.", "Holes, whose edge lies at the zone-boundary point k = (0.5, 0, 0): 7.96 mₑ along c, 21.4 along b and 63 along a, with a harmonic mean of 15.9. Their band comes within 0.02 eV of that edge at Γ, where the gap counts as direct. Their density-of-states mass, with all bands and valleys, is 13.4 mₑ. Two bands meet at the edge, to within 5 meV.", "The remaining notes are on the crystal's structure and ground state.", "The crystal lies 6 meV per atom above another structure of this formula, one from our own calculations in space group Cmcm."]}, "run_times": {"this_property": ["r²SCAN single point with band energies, 5 runs (56 atoms, 8 k-points): from 28 s (bands at 16 k-points) to 2.9 min (bands at 320 k-points) on 16 vCPUs (AMD EPYC), summing to 8.2 min.", "BoltzTraP2, band interpolation and Boltzmann transport (56 atoms, 12 bands, 187 irreducible k-points): 3 s on 4 vCPUs (AMD EPYC).", "Together these used 2.2 vCPU-hours."]}}